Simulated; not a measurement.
{"material": "P-6m2 WN(10-10) on I4/mmm MoSi₂(001)", "family": "joints between two conductors", "design": {"substrate": "MoSi2", "film": "WN", "fit": 1}, "method": "One abrupt interface between two stoichiometric slabs in vacuum, at 0 K, with the film strained to the substrate. Indices are on the axes of each space group's standard setting. Each crystal was relaxed beforehand in r²SCAN+rVV10 in VASP. The learned potential PET-MAD ranked its faces and endings, and with D3 chose the arrangement, and but for magnetic metals and some other magnets set the film's thinning and inner displacements and each slab's far face, which DFT holds as they are. r²SCAN+rVV10 in our DFT code (PAW, 480 eV, dipole correction) relaxed up to 6 Å on each side of the interface, and the same atoms of each slab alone, for up to three pairs of endings. The values are those of the pair with the highest work of separation less the cost of its two cuts, which is the potential's less what the bare slabs gain in DFT.", "check_against_measurements": {"summary": "The works were compared with published values for 30 pairs. The 6 pairs of solid elements, whose values rest on estimated surface energies, were 0.27 J/m² off (root mean square), but the 24 of a metal on a carbide, nitride or boride, mostly measured as liquid drops and then raised by 28% (the median by which the solid metals' calculated surface energies exceed their liquids' measured surface tensions), were 1.3 J/m² too high on average, and their differences hardly beat predicting none (1.15 against 1.26 J/m²). The work functions of 41 faces, nearly all of elements, were 0.31 eV off, and 0.11 eV too low on average. Works between other compounds, and the distance, are unchecked. About a fifth of the library was added after this comparison: most of its magnets, ordered alloys and semimetals, every crystal of over 24 atoms, and those with Pr, Nd or a noble gas.", "properties": {"work of separation": {"bar": "missed, with an error in a change of 1.18 J/m², against a bar of 0.45 and 1.44 for predicting no change", "least_change_taken_as_resolved": "1.45 J/m²"}, "contact potential": {"bar": "missed, with an error in a change of 0.41 eV, against a bar of 0.30 and 0.82 for predicting no change", "least_change_taken_as_resolved": "0.45 eV"}}}, "warnings": ["Nothing tests how far the two crystals would react in time, or whether this interface could be grown. Other faces, endings or oxygen contents can give very different values."], "substrate": {"formula": "MoSi2", "space_group": "I4/mmm", "lattice_lengths_A": [3.198, 3.198, 7.817], "face": "(001)", "cells_in_the_ending": 1, "outer_planes_before_relaxing": "Si, Mo at 1.3 Å, Si at 2.6 Å", "on_the_relaxed_bare_face": "each element's outermost atom lies at a depth of 0.0 Å for Si and 1.2 Å for Mo", "bare_work_function_eV": 4.59}, "film": {"formula": "WN", "space_group": "P-6m2", "lattice_lengths_A": [2.845, 2.845, 2.888], "face": "(10-10)", "cells_in_the_ending": 1, "outer_planes_before_relaxing": "N, W at 0.8 Å, N at 2.5 Å", "on_the_relaxed_bare_face": "each element's outermost atom lies at a depth of 0.0 Å for N and 0.7 Å for W", "note": "The lattice lengths are the unstrained crystal's, and the bare levels the strained film's.", "bare_work_function_eV": 5.04}, "fit": "5 cells of WN(10-10) on 4 of MoSi₂(001), with [1-21-6] along [100], in 40.9 Å² and 86 atoms; the film is strained by +0.5% and −0.9% in the plane and +0.4% along its normal", "values": {"work_of_separation_J_per_m2": 1.83, "shortest_distance_across_A": 1.84, "contact_potential_eV": 0.45}, "standard_errors": {}, "definitions": {"work_of_separation_J_per_m2": "The energy to part the interface into two relaxed slabs, with the film still strained.", "shortest_distance_across_A": "The shortest distance between an atom of the substrate and one of the film.", "contact_potential_eV": "The film's work function less the substrate's, on the bare faces that join."}, "search": ["the learned potential PET-MAD, with D3's dispersion, relaxed 32 placings, and has a work of separation of 1.51 J/m² for this one", "MoSi₂ ends, before relaxing and in one cell of its face, in Si, Mo at 1.3 Å, Si at 2.6 Å", "WN ends, before relaxing and in one cell of its face, in N, W at 0.8 Å, N at 2.5 Å"], "other_endings": [], "bonding": "shortest distance across 1.84 Å (N–Si, the film's atom first); contacts within 1.17 times their covalent radii and 0.7 Å of both atoms' shortest: N–Si 4.9 per nm² at 1.84 Å, W–Si 4.9 per nm² at 2.70 Å", "structure": {"cell_A": [[6.396, 0.0, 0.0], [0.0, 6.396, 0.0], [0.0, 0.0, 35.84]], "symbols": "Si Mo Si Si Mo Si Si Mo Si Si Mo Si Si Mo Si Si Mo Si Si Mo Si Si Mo Si Si Mo Si Si Mo Si Si Mo Si Si Mo Si W N W N W N W N W N W N W N W N W N W N W N W N W N W N W N W N W N W N W N W N W N W N W N W N W N", "substrate_atoms": 36, "positions_from_the_learned_potential_A": [[1.6, 1.6, 6.61], [6.4, 6.39, 7.85], [1.6, 1.6, 9.1], [3.2, 3.2, 10.41], [1.6, 1.6, 11.68], [6.39, 6.4, 12.97], [1.61, 1.58, 14.26], [6.34, 0.01, 15.52], [1.6, 1.51, 16.8], [1.6, 4.79, 6.61], [6.4, 3.2, 7.85], [1.6, 4.8, 9.1], [3.2, 0.0, 10.41], [1.6, 4.8, 11.68], [0.01, 3.2, 12.97], [1.6, 4.81, 14.26], [0.06, 3.19, 15.52], [1.49, 4.94, 16.86], [4.8, 1.6, 6.61], [3.2, 6.39, 7.85], [4.8, 1.6, 9.1], [6.4, 3.2, 10.41], [4.8, 1.6, 11.68], [3.2, 6.39, 12.97], [4.79, 1.62, 14.26], [3.22, 6.37, 15.52], [4.8, 1.68, 16.79], [4.8, 4.79, 6.61], [3.2, 3.2, 7.85], [4.8, 4.8, 9.1], [6.4, 0.0, 10.41], [4.8, 4.8, 11.68], [3.2, 3.2, 12.97], [4.8, 4.78, 14.26], [3.18, 3.22, 15.52], [4.91, 4.66, 16.86], [3.2, 4.8, 29.23], [1.29, 5.44, 28.52], [2.57, 6.09, 26.86], [0.65, 0.33, 26.02], [3.2, 4.8, 24.38], [1.28, 5.44, 23.55], [2.58, 6.07, 21.92], [0.66, 0.31, 21.11], [3.21, 4.79, 19.52], [1.33, 5.36, 18.66], [0.65, 3.52, 29.23], [5.12, 4.16, 28.52], [0.01, 4.81, 26.86], [4.48, 5.44, 26.02], [0.65, 3.52, 24.38], [5.12, 4.16, 23.55], [0.01, 4.8, 21.9], [4.49, 5.43, 21.14], [0.66, 3.47, 19.48], [5.09, 4.23, 18.66], [4.48, 2.25, 29.23], [2.56, 2.89, 28.52], [3.85, 3.53, 26.86], [1.93, 4.16, 26.02], [4.48, 2.24, 24.38], [2.56, 2.88, 23.55], [3.83, 3.52, 21.92], [1.92, 4.16, 21.15], [4.48, 2.22, 19.41], [2.56, 2.91, 18.8], [1.93, 0.97, 29.23], [0.01, 1.61, 28.52], [1.29, 2.25, 26.86], [5.76, 2.89, 26.02], [1.92, 0.96, 24.38], [0.0, 1.6, 23.55], [1.28, 2.24, 21.9], [5.75, 2.89, 21.11], [1.94, 0.97, 19.41], [0.01, 1.59, 18.84], [5.76, 6.08, 29.23], [3.84, 0.33, 28.52], [5.13, 0.97, 26.86], [3.2, 1.61, 26.02], [5.76, 6.08, 24.38], [3.84, 0.32, 23.55], [5.13, 0.96, 21.9], [3.2, 1.6, 21.13], [5.76, 6.11, 19.48], [3.86, 0.28, 18.8]], "relaxed_positions_A": [[1.6, 1.6, 6.61], [6.4, 6.39, 7.85], [1.6, 1.6, 9.1], [3.2, 3.2, 10.41], [1.6, 1.6, 11.68], [6.39, 6.4, 12.98], [1.62, 1.57, 14.29], [6.32, 0.01, 15.56], [1.62, 1.52, 16.83], [1.6, 4.79, 6.61], [6.4, 3.2, 7.85], [1.6, 4.8, 9.1], [3.2, 0.0, 10.41], [1.6, 4.8, 11.68], [0.01, 3.2, 12.98], [1.6, 4.81, 14.28], [0.07, 3.19, 15.56], [1.46, 4.93, 16.88], [4.8, 1.6, 6.61], [3.2, 6.39, 7.85], [4.8, 1.6, 9.1], [6.4, 3.2, 10.41], [4.8, 1.6, 11.68], [3.2, 6.39, 12.98], [4.77, 1.63, 14.29], [3.21, 6.36, 15.56], [4.77, 1.68, 16.82], [4.8, 4.79, 6.61], [3.2, 3.2, 7.85], [4.8, 4.8, 9.1], [6.4, 0.0, 10.41], [4.8, 4.8, 11.68], [3.19, 3.2, 12.98], [4.8, 4.78, 14.28], [3.18, 3.23, 15.56], [4.93, 4.66, 16.88], [3.21, 4.8, 29.3], [1.29, 5.44, 28.58], [2.57, 6.08, 26.92], [0.65, 0.32, 26.08], [3.21, 4.8, 24.44], [1.28, 5.43, 23.61], [2.59, 6.05, 21.96], [0.68, 0.3, 21.16], [3.2, 4.79, 19.58], [1.33, 5.35, 18.66], [0.65, 3.52, 29.3], [5.13, 4.16, 28.58], [0.01, 4.8, 26.92], [4.49, 5.44, 26.08], [0.65, 3.52, 24.44], [5.12, 4.16, 23.61], [0.0, 4.79, 21.97], [4.53, 5.44, 21.19], [0.65, 3.48, 19.52], [5.07, 4.24, 18.66], [4.49, 2.24, 29.3], [2.57, 2.88, 28.58], [3.85, 3.52, 26.92], [1.93, 4.16, 26.08], [4.49, 2.24, 24.44], [2.56, 2.88, 23.61], [3.82, 3.54, 21.96], [1.88, 4.15, 21.19], [4.47, 2.22, 19.45], [2.55, 2.91, 18.84], [1.93, 0.96, 29.3], [0.01, 1.6, 28.58], [1.29, 2.25, 26.92], [5.77, 2.88, 26.08], [1.93, 0.96, 24.44], [0.0, 1.6, 23.61], [1.27, 2.24, 21.95], [5.72, 2.89, 21.16], [1.93, 0.97, 19.45], [0.0, 1.6, 18.88], [5.77, 6.08, 29.3], [3.85, 0.32, 28.58], [5.13, 0.97, 26.92], [3.21, 1.6, 26.08], [5.76, 6.08, 24.44], [3.84, 0.32, 23.61], [5.13, 0.95, 21.95], [3.2, 1.6, 21.18], [5.75, 6.11, 19.52], [3.86, 0.29, 18.84]], "largest_force_eV_per_A": 0.072}, "run_times": ["structure search with the learned potential PET-MAD and D3 (86 atoms): 104 s on 16 vCPUs (AMD EPYC).", "r²SCAN+rVV10 relaxation of a slab in our DFT code, 3 runs (36 to 86 atoms): 68 to 233 s each on 16 vCPUs (AMD EPYC).", "r²SCAN+rVV10 single point of a slab in our DFT code, 3 runs (36 to 86 atoms): 34 to 162 s each on 16 vCPUs (AMD EPYC)."]}